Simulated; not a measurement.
{"material": "amorphous SiO₂/largely crystalline HfO₂ with an oxide layer of 75% Dy and 25% La", "family": "dipole layers between amorphous silica and largely crystalline hafnia", "design": {"dopant": "La", "codopant": "Dy", "share": 75}, "added_cations_1e14_per_cm2": {"Dy": 5.44, "La": 1.81}, "method": "Learned potentials made this structure. NEP89 quenched the two films, and PET-MAD relaxed them, and then, with every mass set to 25 u, melted the middle of the stack at 5000 K, held it at 3200 K for 4.5 ps, cooled it to 1400 K in 9 ps and then to 100 K, and relaxed it. r²SCAN in our DFT code at 500 eV (PAW, Γ point, dipole correction) then relaxed it for up to 12 steps, towards 0.12 eV/Å. Atoms tagged 0 stayed where the potentials put them, and those tagged 2 moved as one body. The undoped stacks' and crystalline oxides' values were calculated beforehand in our DFT code, with the same PAW files. A threshold shift is the vacuum step of a blank, which is the same stack with a layer of HfO₂, less this stack's. The learned potential is poor for open 4f shells, so it melted Y in place of Dy, and only the DFT relaxation tells the two apart. There Dy is trivalent, with its 4f electrons held in the core, so their levels are left out of the gap.", "check_against_measurements": "This method missed its check: for six elements, differences between mean shifts were 0.32 V off, where 0.25 was allowed and predicting no change gives 0.44. That supports a large change's direction, and not its size. The other quantities are unchecked. Measured with Dy alone, in other stacks: about −0.25 V from a 1 nm cap, of which an unknown share reached the interface (Van Elshocht et al., Journal of Vacuum Science and Technology B 27, 209, 2009).", "limits": "There is no silicon channel, gate metal or fixed charge, and the layer was put at the interface by hand. The potentials have no explicit long-range electrostatics. PET-MAD's energies favour large dipoles more than r²SCAN's do, so it probably exaggerates differences between layers. The slab's free faces can set its gap. The melt's height is fixed by an assumed volume for each oxide, which the added thickness mostly repeats.", "note": "This is one small glass. Its step scatters from glass to glass by 0.6 to 1.2 V, depending on the layer, so only the mean of many is a prediction. A state's shares are as our DFT code divides it among the atoms, and another division would give other shares.", "caution": "Some of these results are doubtful; see the notes after them.", "zero_of_the_shifts": "The blank only adds HfO₂ to HfO₂, which should shift nothing, yet its vacuum step lies 0.26 ± 0.05 V from that of the stack with no layer, for an unknown cause. So the zero of these shifts is unsure by about that much, and those from the blank were mostly more negative than the measured ones.", "threshold_shift_of_all_cells_V": {"mean": -0.403, "standard_error": 0.076, "cells": 128, "mean_from_the_stack_with_no_layer": -0.138}, "r2SCAN": {"vacuum_step_hafnia_less_silica_eV": -2.548, "slab_gap_eV": 3.514, "highest_filled_state_shares": {"Si": 0.03, "O": 0.95, "Hf": 0.01, "Dy": 0.01, "La": 0.0}, "lowest_empty_state_shares": {"Si": 0.0, "O": 0.4, "Hf": 0.6, "Dy": 0.0, "La": 0.0}, "threshold_shift_V": 0.466, "largest_force_left_eV_per_angstrom": 1.184, "dopants": {"Dy": {"effective_coordination_number": 5.45, "oxygen_bond_angstrom": 2.267, "share_of_its_oxygens_on_Si": 0.65, "share_of_its_oxygens_on_Hf": 0.46}, "La": {"effective_coordination_number": 4.99, "oxygen_bond_angstrom": 2.433, "share_of_its_oxygens_on_Si": 0.45, "share_of_its_oxygens_on_Hf": 0.64}}, "Si_O_Si_bridges": 39, "oxygens_on_one_Si": 18, "O_O_bonds": 0}, "structure_from_the_learned_potentials": {"cell_angstrom": [10.5, 10.5, 29.0], "elements": "Si Si Si O O Si O Si O O O O O Si O Si O Si O O O Si O O Si O O O O O Si Si Si O Si Si O Si O O O O Si O Si O O O O O Si Si O O O Si Si O O O Si O O Si O O O O O O O O Hf O O O Hf O O O O O O O O O O O Hf Hf O O O O Hf O Hf Hf Hf Hf Hf O O O O Hf O Hf O Hf Hf O O O O Hf O O Hf O Hf Hf Hf O O Hf Hf O Hf Hf O O O O Hf O O O O O O O O O Dy O O Dy O La Dy O O O O Dy O O Dy Dy O La O O", "tags": "10000010011110101010001000001111110011000001101000111111111011110110100012221221221222211111122111212121121212221121112221122111221221211122122111111111111111111111", "positions_angstrom": [[6.523, 7.266, 13.1], [4.351, 6.326, 8.691], [2.448, 8.462, 7.842], [2.838, 4.144, 6.002], [7.627, 9.33, 5.144], [5.653, 1.527, 7.591], [5.143, 0.749, 8.901], [7.677, 0.293, 5.838], [6.146, 0.677, 6.272], [5.938, 7.026, 14.602], [9.15, 5.615, 12.202], [3.99, 6.177, 10.233], [5.586, 8.246, 12.246], [7.079, 5.138, 5.944], [7.407, 2.07, 13.824], [1.261, 4.443, 6.252], [1.914, 3.661, 10.334], [0.442, 7.311, 6.192], [4.14, 9.927, 10.957], [1.574, 8.473, 6.458], [0.241, 3.421, 5.45], [9.214, 2.897, 5.767], [10.348, 10.153, 12.641], [8.537, 1.519, 5.108], [8.112, 7.9, 5.774], [5.745, 7.101, 8.532], [7.882, 7.853, 7.395], [10.353, 6.924, 7.643], [9.884, 3.84, 9.832], [3.973, 2.746, 11.527], [0.226, 7.357, 9.2], [0.147, 1.21, 12.77], [7.902, 5.389, 11.248], [0.821, 6.009, 9.916], [7.291, 6.694, 8.384], [4.309, 4.074, 6.68], [5.521, 0.194, 13.23], [1.758, 5.793, 14.013], [3.362, 9.729, 8.19], [4.557, 2.524, 6.993], [8.149, 4.062, 5.383], [8.451, 0.153, 7.256], [8.473, 1.536, 8.125], [9.687, 8.03, 10.189], [3.799, 0.102, 9.506], [7.405, 5.312, 7.536], [1.443, 8.42, 9.097], [3.285, 7.091, 7.756], [7.002, 2.208, 8.194], [9.685, 7.836, 5.34], [4.63, 9.549, 12.471], [8.962, 2.799, 10.619], [7.8, 6.248, 9.869], [6.587, 3.024, 18.147], [1.598, 1.667, 12.159], [2.549, 2.286, 10.988], [6.54, 0.831, 14.337], [8.858, 1.464, 9.7], [3.579, 2.979, 14.97], [4.376, 4.826, 8.115], [4.813, 2.823, 15.971], [6.537, 5.834, 12.193], [9.586, 2.305, 12.027], [0.816, 4.464, 9.466], [0.984, 4.418, 7.871], [2.64, 1.194, 9.782], [3.422, 9.112, 13.463], [9.368, 2.627, 7.365], [8.411, 9.113, 17.66], [7.318, 6.586, 5.21], [1.026, 5.926, 5.614], [5.529, 4.662, 5.755], [1.395, 0.024, 19.834], [3.836, 6.471, 22.07], [6.323, 1.225, 23.829], [3.836, 9.971, 22.072], [1.992, 6.249, 19.819], [6.365, 6.472, 21.872], [1.118, 6.467, 21.893], [4.994, 4.543, 20.242], [6.322, 4.722, 23.826], [3.524, 1.217, 23.89], [0.445, 10.361, 18.106], [8.763, 8.219, 23.892], [1.078, 4.718, 23.849], [6.323, 8.228, 23.822], [9.092, 2.964, 22.078], [0.951, 6.684, 18.25], [4.024, 8.532, 18.339], [10.282, 8.541, 17.918], [5.596, 9.76, 18.204], [7.508, 4.998, 19.902], [3.802, 6.548, 18.833], [6.365, 9.978, 21.868], [2.375, 6.468, 23.473], [2.404, 8.812, 19.4], [9.03, 6.334, 19.765], [7.369, 2.81, 19.913], [10.21, 1.216, 22.372], [3.993, 2.91, 19.398], [7.616, 9.969, 23.457], [3.142, 5.424, 13.309], [1.12, 9.969, 21.892], [8.388, 5.588, 15.409], [10.47, 4.955, 20.289], [2.374, 2.967, 23.472], [5.742, 4.191, 15.9], [10.207, 4.716, 22.375], [10.189, 8.079, 20.111], [7.616, 6.469, 23.459], [2.374, 9.968, 23.473], [9.092, 9.967, 22.076], [7.506, 7.675, 19.78], [10.428, 1.275, 20.345], [6.367, 2.967, 21.87], [0.562, 3.113, 19.438], [9.102, 3.045, 19.0], [5.111, 8.219, 20.225], [7.615, 2.965, 23.458], [3.523, 8.218, 23.889], [4.954, 4.721, 22.353], [7.527, 4.624, 17.002], [5.861, 6.288, 19.616], [1.12, 2.962, 21.89], [3.838, 2.97, 22.074], [6.794, 9.566, 19.733], [2.258, 8.548, 14.936], [4.046, 2.729, 17.435], [4.953, 8.222, 22.351], [4.955, 1.221, 22.352], [10.293, 7.876, 16.038], [1.079, 8.22, 23.85], [8.762, 4.715, 23.89], [8.935, 6.039, 17.836], [10.208, 8.219, 22.375], [0.852, 3.543, 17.503], [7.706, 0.817, 19.55], [6.118, 6.273, 17.588], [1.079, 1.22, 23.85], [8.765, 1.215, 23.891], [2.317, 1.698, 19.399], [9.093, 6.468, 22.08], [3.522, 4.72, 23.888], [5.722, 1.482, 15.696], [7.983, 7.942, 15.649], [5.089, 1.496, 20.246], [8.66, 3.158, 16.218], [9.923, 8.018, 12.274], [1.155, 7.25, 13.507], [1.706, 1.988, 15.841], [8.969, 3.616, 13.998], [2.386, 4.331, 19.705], [10.488, 1.849, 14.27], [7.404, 10.184, 15.159], [0.625, 4.682, 14.38], [0.165, 5.499, 16.477], [7.994, 7.89, 13.364], [3.716, 8.196, 16.406], [4.394, 4.798, 11.723], [4.504, 6.077, 15.917], [1.8, 10.222, 15.66], [7.974, 1.089, 17.105], [7.663, 3.76, 11.004], [2.244, 6.293, 15.547]]}, "structure_after_r2SCAN": {"cell_angstrom": [10.5, 10.5, 29.0], "elements": "Si Si Si O O Si O Si O O O O O Si O Si O Si O O O Si O O Si O O O O O Si Si Si O Si Si O Si O O O O Si O Si O O O O O Si Si O O O Si Si O O O Si O O Si O O O O O O O O Hf O O O Hf O O O O O O O O O O O Hf Hf O O O O Hf O Hf Hf Hf Hf Hf O O O O Hf O Hf O Hf Hf O O O O Hf O O Hf O Hf Hf Hf O O Hf Hf O Hf Hf O O O O Hf O O O O O O O O O Dy O O Dy O La Dy O O O O Dy O O Dy Dy O La O O", "tags": "10000010011110101010001000001111110011000001101000111111111011110110100012221221221222211111122111212121121212221121112221122111221221211122122111111111111111111111", "positions_angstrom": [[6.452, 7.413, 12.921], [4.351, 6.326, 8.691], [2.448, 8.462, 7.842], [2.838, 4.144, 6.002], [7.627, 9.33, 5.144], [5.653, 1.527, 7.591], [5.13, 0.77, 8.892], [7.677, 0.293, 5.838], [6.146, 0.677, 6.272], [5.912, 7.194, 14.429], [9.131, 5.675, 12.165], [3.982, 6.136, 10.226], [5.444, 8.351, 12.118], [7.079, 5.138, 5.944], [7.362, 2.224, 13.653], [1.261, 4.443, 6.252], [1.842, 3.722, 10.377], [0.442, 7.311, 6.192], [4.039, 10.057, 10.89], [1.574, 8.473, 6.458], [0.241, 3.421, 5.45], [9.214, 2.897, 5.767], [10.405, 10.183, 12.753], [8.537, 1.519, 5.108], [8.112, 7.9, 5.774], [5.745, 7.101, 8.532], [7.882, 7.853, 7.395], [10.353, 6.924, 7.643], [9.828, 3.89, 9.791], [3.952, 2.75, 11.466], [0.221, 7.387, 9.174], [0.155, 1.26, 12.748], [7.889, 5.432, 11.228], [0.792, 6.047, 9.912], [7.291, 6.694, 8.384], [4.309, 4.074, 6.68], [5.472, 0.327, 13.104], [1.729, 5.885, 13.79], [3.362, 9.729, 8.19], [4.557, 2.524, 6.993], [8.149, 4.062, 5.383], [8.451, 0.153, 7.256], [8.473, 1.536, 8.125], [9.65, 8.078, 10.102], [3.738, 0.182, 9.433], [7.405, 5.312, 7.536], [1.441, 8.434, 9.096], [3.285, 7.091, 7.756], [7.002, 2.208, 8.194], [9.685, 7.836, 5.34], [4.561, 9.701, 12.358], [8.943, 2.83, 10.588], [7.826, 6.261, 9.85], [6.23, 3.687, 18.006], [1.587, 1.651, 12.092], [2.525, 2.329, 10.926], [6.478, 1.014, 14.179], [8.844, 1.478, 9.706], [3.434, 2.909, 14.64], [4.376, 4.826, 8.115], [4.684, 3.02, 15.621], [6.509, 5.94, 12.101], [9.598, 2.324, 11.988], [0.776, 4.504, 9.453], [0.984, 4.418, 7.871], [2.599, 1.307, 9.654], [3.314, 9.395, 13.324], [9.368, 2.627, 7.365], [8.657, 9.434, 17.158], [7.318, 6.586, 5.21], [1.026, 5.926, 5.614], [5.529, 4.662, 5.755], [1.169, 0.586, 19.49], [3.73, 7.057, 21.726], [6.217, 1.811, 23.485], [3.73, 10.556, 21.728], [1.834, 6.787, 19.459], [6.259, 7.057, 21.528], [1.012, 7.053, 21.549], [4.867, 5.133, 19.932], [6.216, 5.308, 23.482], [3.417, 1.803, 23.546], [0.154, 11.138, 17.786], [8.656, 8.805, 23.548], [0.971, 5.304, 23.505], [6.217, 8.814, 23.478], [8.986, 3.55, 21.734], [0.775, 7.174, 17.853], [3.954, 8.992, 17.858], [10.593, 9.134, 17.244], [5.559, 10.147, 17.784], [7.48, 5.629, 19.664], [3.636, 7.104, 18.538], [6.258, 10.564, 21.524], [2.268, 7.054, 23.129], [2.271, 9.515, 18.688], [8.984, 7.021, 19.266], [7.278, 3.4, 19.578], [10.104, 1.802, 22.029], [3.947, 3.457, 19.029], [7.509, 10.555, 23.113], [3.161, 5.473, 13.218], [1.013, 10.555, 21.548], [8.326, 5.764, 15.022], [10.364, 5.549, 19.917], [2.268, 3.553, 23.128], [5.593, 4.387, 15.478], [10.101, 5.302, 22.031], [10.277, 8.641, 19.743], [7.509, 7.055, 23.116], [2.268, 10.554, 23.129], [8.986, 10.553, 21.732], [7.407, 8.305, 19.381], [10.279, 1.881, 20.04], [6.261, 3.553, 21.526], [0.454, 3.659, 19.106], [8.964, 3.63, 18.658], [4.973, 8.786, 19.89], [7.509, 3.551, 23.115], [3.416, 8.804, 23.545], [4.848, 5.307, 22.009], [7.353, 4.94, 16.602], [5.803, 6.814, 19.29], [1.014, 3.548, 21.546], [3.732, 3.556, 21.73], [6.57, 10.159, 19.454], [2.095, 8.625, 14.648], [3.888, 3.081, 17.076], [4.847, 8.808, 22.007], [4.849, 1.806, 22.009], [10.252, 8.067, 15.506], [0.972, 8.806, 23.506], [8.655, 5.301, 23.546], [8.692, 6.407, 17.416], [10.102, 8.804, 22.031], [0.734, 3.907, 17.162], [7.553, 1.352, 19.128], [5.96, 6.573, 17.271], [0.973, 1.806, 23.506], [8.659, 1.801, 23.547], [2.226, 2.186, 19.093], [8.986, 7.054, 21.736], [3.415, 5.306, 23.544], [5.644, 1.704, 15.503], [7.944, 8.185, 15.422], [4.955, 2.001, 19.921], [8.507, 3.438, 15.976], [9.863, 8.11, 12.172], [1.209, 7.321, 13.149], [1.682, 2.085, 15.851], [8.947, 3.78, 13.803], [2.27, 4.865, 19.291], [10.482, 1.934, 14.253], [7.359, 10.39, 14.982], [0.565, 4.806, 14.171], [-0.018, 5.8, 16.149], [7.896, 8.09, 13.141], [3.676, 8.412, 16.015], [4.465, 4.784, 11.722], [4.384, 6.284, 15.603], [1.575, 10.114, 15.858], [8.205, 1.302, 16.798], [7.655, 3.789, 11.049], [2.142, 6.513, 15.303]]}, "notes_on_the_results": {"known_limit": "Where our DFT code holds a lanthanide's 4f shell in the core, it uses pslibrary's PAW files with an added f projector. That projector was set by agreement with VASP, so a repeat in VASP isn't wholly independent. "}, "run_times": ["melt and quench of 2 cells with the learned potential PET-MAD, 64 runs (164 atoms): 2,496 to 7,906 s each on 4 vCPUs (AMD EPYC, Intel Xeon).", "r²SCAN relaxation in our DFT code, 128 runs (164 atoms): 144 to 1,318 s each on 16 vCPUs (AMD EPYC, Intel Xeon).", "HSE06 single point in our DFT code, 4 runs (164 atoms): 440 to 667 s each on 16 vCPUs (AMD EPYC)."]}